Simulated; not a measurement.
{"formula": "Th(AsO4)Cl", "space_group": "C2/m", "property": "band gap under pressure", "method": {"name": "r²SCAN, from cells of slightly less and more volume with the shape and atoms relaxed, at 0 K", "program": "dft", "known_error": "In our tests of r²SCAN on nine mostly stiff crystals without moments, the gap's dE/d ln V was on average 1.0 eV from the measured one and its dE/dP 7 meV per GPa, though a soft crystal's error per GPa can be many times that."}, "notes": ["The slopes leave out spin–orbit coupling, which can change them.", "The remaining notes are on the crystal's structure and ground state.", "The gap in r²SCAN is typically 20 to 30% too narrow, by our tests."], "caution": "Some of these results are doubtful; see the notes after them.", "values": {"gap_slope_with_pressure_meV_per_GPa": null, "gap_slope_with_log_volume_eV": null, "least_direct_gap_slope_with_log_volume_eV": null, "hydrostatic_bulk_modulus_GPa": 92.4}, "structure": {"cell": {"a": 10.189, "b": 7.197, "c": 6.812, "beta": 105.19}, "sites": [["Th", "4i", 0.236, 0, 0.1422], ["As", "4i", 0.3636, 0, 0.7325], ["O", "4i", 0.2829, 0, 0.4865], ["O", "4i", 0.4686, 0, 0.229], ["O", "8j", 0.1899, 0.3205, 0.1431], ["Cl", "4i", 0.0209, 0, 0.7674]], "relaxed_in": "r²SCAN", "starting_structure": "a calculated one from the Alexandria database"}, "ground_state": {"method": "r²SCAN", "program": "dft", "energy_above_hull_meV_per_atom": 0, "band_gap_eV": 4.58, "band_gap_with_spin_orbit_eV": 4.6, "magnetic_order": "none"}, "notes_on_the_results": {"notes": ["With 2% less and more volume (steps of 0.02 in ln V), and the shape and atoms relaxed, the pressure changes by +1.82 and −1.87 GPa, which is a bulk modulus of 92.4 GPa. Each 1% of volume changes a by 0.35%, b by 0.31% and c by 0.39%, and the angles too.", "The r²SCAN gap changes by +88 meV when squeezed and by −122 meV when stretched. Those make no single slope. The squeezed side alone gives a dE/d ln V of −4.38 eV and the stretched side −6.12, and neither counts as a result.", "The least direct gap changes by +88 meV when squeezed and by −117 meV when stretched. Those make no single slope. The squeezed side alone gives a dE/d ln V of −4.38 eV and the stretched side −5.85, and neither counts as a result."]}, "run_times": {"this_property": ["r²SCAN relaxation in a fixed cell, 9 runs (14 atoms, 180 k-points): from 11 s to 83 s (both of those: 6 steps) on 16 vCPUs, summing to 4.2 min.", "r²SCAN single point with band energies (14 atoms, 48 k-points, bands at 53 k-points): 22 s on 4 vCPUs (Intel Xeon).", "r²SCAN single point with band energies, 2 runs (14 atoms, 48 k-points, bands at 53 k-points): 7 to 24 s each on 16 vCPUs (Intel Xeon).", "Together these used 77 vCPU-minutes."]}}